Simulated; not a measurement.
{"formula": "BaFeF5", "space_group": "P2_1/c", "property": "orbital make-up of the electronic states", "method": {"name": "r²SCAN+U (U = 2.5 eV on Fe), with Löwdin's projections of the states", "program": "our DFT code", "known_error": "In our tests on eleven compounds of Cr to Ni, VASP's U, which acts on other orbitals than our DFT code's, gave the d states 1 to 9 points more of the valence edge, in one made the lowest empty state another band's, and moved the d states' centre up by up to 0.4 eV and the anion's p down by up to 0.6 in the five where those were compared, while another choice of orbitals often changes a share by 10 to 60% of itself."}, "notes": ["Our DFT code projects the states on free atoms' orbitals, made orthogonal by Löwdin's method, and our own script averages over energy, so counts and shares are approximate.", "A shell's centre is the mean energy of the middle 80% of its filled states, over all its element's atoms, and its marks are the means around their 10% and 90% points. Its count includes its share of the bonds, so a formally empty shell has one too.", "What a shell has below the lowest energy that is counted, as in the 2s bands of N, O and F, is left out, so its count can be short.", "Energies are from the valence-band top, and states are counted down to −12 eV, or −17 for Ba 5p. A shell may have gaps between its marks, so its centre is a mean and needn't be a level. Weight in a distant band can pull a mark far out, and the centre too.", "The U lowers the filled states of the shell that it acts on and raises the empty ones, so these figures depend on its size.", "The shares of the highest filled and the lowest empty state are means over any states that are degenerate with them. Those within 0.3 eV can differ, since a flatter band nearby can outweigh that state.", "The rest of the states lies in shells that aren't named, such as most elements' outer s, or in no orbital, as between the atoms. Most metals' empty p shells aren't projected on, so their neighbours' counts and shares take in part of that weight.", "The empty d shell of Ba is projected on for the shares, and not for the counts.", "The d shell of Ba is wide enough to take in part of the neighbours' states, so its weight in the filled states can be too high.", "These states are calculated without spin–orbit coupling, which would split Ba 5p.", "The remaining notes are on the crystal's structure and ground state.", "In our tests on five chlorides and bromides, the gap in r²SCAN with a U was up to 1.5 eV too narrow. We have tested no fluoride, whose gap may be several eV too narrow.", "r²SCAN+U can choose the wrong magnetic order, or give one to a crystal that really has none."], "structure": {"cell": {"a": 9.549, "b": 7.926, "c": 14.385, "beta": 128.03}, "sites": [["Ba", "4e", 0.1668, 0.2133, 0.3547], ["Ba", "4e", 0.2747, 0.7158, 0.5448], ["Fe", "4e", 0.2877, 0.2074, 0.6595], ["Fe", "4e", 0.3099, 0.6914, 0.3156], ["F", "4e", 0.0674, 0.2142, 0.6339], ["F", "4e", 0.1221, 0.7239, 0.1507], ["F", "4e", 0.155, 0.5558, 0.333], ["F", "4e", 0.2144, 0.6202, 0.8467], ["F", "4e", 0.2296, 0.0464, 0.5418], ["F", "4e", 0.2288, 0.1156, 0.0508], ["F", "4e", 0.3768, 0.0206, 0.7807], ["F", "4e", 0.3888, 0.1553, 0.2969], ["F", "4e", 0.4623, 0.6957, 0.7877], ["F", "4e", 0.4963, 0.6845, 0.4816]], "relaxed_in": "r²SCAN+U (U = 2.5 eV on Fe)", "starting_structure": "a measured one from the Crystallography Open Database"}, "values": {"filled_shells": {"Ba 5p": {"electrons_per_atom": 6.0, "centre_eV": -8.98, "lower_mark_eV": -9.1, "upper_mark_eV": -7.7}, "Fe 3d": {"electrons_per_atom": 5.5, "centre_eV": -5.02, "lower_mark_eV": -6.2, "upper_mark_eV": -1.2}, "F 2p": {"electrons_per_atom": 5.7, "centre_eV": -2.05, "lower_mark_eV": -4.1, "upper_mark_eV": -0.9}}, "shares_within_0.3_eV_of_the_valence_band_top_percent": {"F 2p": 72, "Fe 3d": 25, "Ba 5d": 1, "the rest": 2}, "shares_within_0.3_eV_of_the_conduction_band_bottom_percent": {"Fe 3d": 92, "F 2p": 8}, "shares_of_the_highest_filled_state_percent": {"F 2p": 73, "Fe 3d": 24, "Ba 5d": 1, "the rest": 2}, "shares_of_the_lowest_empty_state_percent": {"Fe 3d": 93, "F 2p": 7, "the rest": 1}}, "ground_state": {"method": "r²SCAN+U", "program": "our DFT code", "energy_above_hull_meV_per_atom": 0, "magnetic_order": "ferrimagnetic"}, "notes_on_the_results": {"notes": ["The highest energy at which Ba 5p holds most of the states is −8.83 eV, and the next band begins 2.40 eV above that.", "The remaining notes are on the crystal's structure and ground state.", "Its opposed Fe moments are equal, as in an antiferromagnet, and it counts as ferrimagnetic only because no symmetry relates their sites."]}, "run_times": {"this_property": ["Our DFT code, r²SCAN+U single point with density of states, 2 runs (56 atoms, 36 k-points, 210-point k-mesh for the density of states, spin-polarised): 8.3 to 8.6 min each on 16 vCPUs (AMD EPYC).", "Of these, the runs added for the analysis of the shells (methods run: r²SCAN+U) used 2.2 vCPU-hours.", "Of these, the runs added for the analysis of the band edges (methods run: r²SCAN+U) used 2.3 vCPU-hours.", "A calculation may also rest on runs that weren't added for it."]}}